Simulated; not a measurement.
{"formula": "LiCSO3F3", "space_group": "P2_1/c", "property": "one free layer's structure and bands, and the energy to peel it off the crystal", "method": {"name": "r²SCAN+rVV10, with HSE06 for the gap that is marked so", "program": "dft", "known_error": "In our tests its exfoliation energies lay within the wide scatter of measurements for three crystals and 35% under the one measurement for a fourth, the gaps of 11 monolayers were on average a fifth narrower than tunnelling spectra give on a substrate (which itself narrows them), and the ionisation energies of three dichalcogenides were within 0.15 eV of the usual values on a substrate, so that with the narrow gaps their affinities came out 0.4 to 0.6 eV too large, while wide-gap BN's ionisation energy was 1.5 eV too small. Those tests were all without HSE06."}, "notes": ["X lies along the layer's a, and Y along its b.", "The layer's values leave out spin–orbit coupling.", "The shortest contact between the crystal's layers is F–F.", "The layer was relaxed with about 14 Å of vacuum between its images, keeping its symmetry, and wasn't tested for distortions or unstable vibrations. Its cell is converged to about 0.3% by its stress, with any steps made between relaxations in fixed cells.", "The space group and the ground state are the bulk crystal's, as are the sizes of the errors in the later notes, though their warnings about the method hold for the layer too.", "The remaining notes are on the crystal's structure and ground state.", "The gap in r²SCAN+rVV10 is typically 20 to 30% too narrow, by our tests."], "caution": "Some of these results are doubtful; see the notes after them.", "values": {"exfoliation_energy_meV_per_Å2": 10.1, "exfoliation_energy_meV_per_atom": 13, "layer_band_gap_eV": 7.4, "layer_gap_is_direct": null, "layer_least_direct_gap_eV": 7.41, "layer_least_direct_gap_at": "Γ", "layer_band_gap_hse06_eV": 8.49, "layer_ionisation_energy_eV": 8.21, "layer_electron_affinity_eV": 0.81, "layer_magnetic_order": "none", "layer_thickness_between_outermost_nuclei_Å": 8.79, "layer_strain_when_freed_percent": {"least": -1.0, "greatest": 0.3}, "layer_spacing_in_the_crystal_Å": 9.79, "shortest_contact_between_layers_Å": 2.77}, "structure": {"free_layer": {"layer_group_in_its_standard_setting": "p2_1/b11", "cell": {"a": 4.993, "b": 9.392, "gamma": 90.0}, "columns": ["element", "x", "y", "height_Å"], "atoms": [["Li", 0.1152, 0.9123, -1.008], ["Li", 0.3848, 0.4123, -1.008], ["Li", 0.6152, 0.5877, 1.008], ["Li", 0.8848, 0.0877, 1.008], ["C", 0.73, 0.6051, -3.481], ["C", 0.77, 0.1051, -3.481], ["C", 0.23, 0.8949, 3.481], ["C", 0.27, 0.3949, 3.481], ["S", 0.6131, 0.0948, -1.814], ["S", 0.8869, 0.5948, -1.814], ["S", 0.1131, 0.4052, 1.814], ["S", 0.3869, 0.9052, 1.814], ["O", 0.0802, 0.4809, -1.934], ["O", 0.4198, 0.9809, -1.934], ["O", 0.5029, 0.2345, -1.573], ["O", 0.9971, 0.7345, -1.573], ["O", 0.6613, 0.5604, -0.933], ["O", 0.8387, 0.0604, -0.933], ["O", 0.1612, 0.9396, 0.933], ["O", 0.3388, 0.4396, 0.933], ["O", 0.0029, 0.2655, 1.573], ["O", 0.4971, 0.7655, 1.573], ["O", 0.5802, 0.0191, 1.934], ["O", 0.9198, 0.5191, 1.934], ["F", 0.5855, 0.1354, -4.394], ["F", 0.9145, 0.6354, -4.394], ["F", 0.6175, 0.4801, -3.772], ["F", 0.8825, 0.9801, -3.772], ["F", 0.5425, 0.7055, -3.489], ["F", 0.9575, 0.2055, -3.489], ["F", 0.0425, 0.7945, 3.489], ["F", 0.4575, 0.2945, 3.489], ["F", 0.1175, 0.0199, 3.772], ["F", 0.3825, 0.5199, 3.772], ["F", 0.0855, 0.3646, 4.394], ["F", 0.4145, 0.8646, 4.394]], "relaxed_in": "r²SCAN+rVV10"}, "bulk_crystal": {"cell": {"a": 9.801, "b": 4.977, "c": 9.484, "beta": 93}, "sites": [["Li", "4e", 0.1035, 0.1116, 0.0927], ["C", "4e", 0.3501, 0.722, 0.4109], ["S", "4e", 0.1843, 0.6038, 0.915], ["O", "4e", 0.091, 0.6815, 0.4542], ["O", "4e", 0.1554, -0.0049, 0.2735], ["O", "4e", 0.2063, 0.0993, 0.5227], ["F", "4e", 0.3403, 0.5159, 0.3221], ["F", "4e", 0.3838, 0.6316, 0.5408], ["F", "4e", 0.4457, 0.6102, 0.8703]], "relaxed_in": "r²SCAN+rVV10", "starting_structure": "a measured one from the Crystallography Open Database"}}, "ground_state": {"method": "r²SCAN+rVV10", "program": "dft", "energy_above_hull_meV_per_atom": 135, "magnetic_order": "none"}, "notes_on_the_results": {"notes": ["The layer's gap comes out indirect, with its valence top at a point 0.6 of the way from Γ to X and its conduction bottom at Γ, but by under 0.1 eV, too little for the method to settle.", "In HSE06, by the DFT code, at the same positions and without spin–orbit coupling, the layer's gap is 8.49 eV, direct or nearly so. The crystal's gap in HSE06 is 8.66 eV.", "The lowest empty level lies so near the vacuum's that it may be a diffuse state, which spreads out from the layer's faces. Its depth, and so the gap and the affinity, can depend much on the functional."]}, "run_times": {"this_property": ["r²SCAN+rVV10 single point, 12 runs (36 atoms): from 7 s to 13 s (both of those: 45 k-points) on 16 vCPUs (AMD EPYC), summing to 1.9 min.", "r²SCAN+rVV10 relaxation in a fixed cell, 6 runs (36 atoms, 15 k-points, cell with vacuum): from 14 s (4 steps) to 29 s (9 steps) on 16 vCPUs (AMD EPYC), summing to 2.2 min.", "r²SCAN+rVV10 single point with band energies, 2 runs (36 atoms, 15 k-points, cell with vacuum): 21 s (bands at 20 k-points) and 33 s (bands at 45 k-points) on 16 vCPUs (AMD EPYC).", "HSE06 single point with band energies (36 atoms, 6 k-points, bands at 1 k-point, cell with vacuum): 29 s on 32 vCPUs (AMD EPYC).", "HSE06 single point with band energies (36 atoms, 12 k-points, bands at 1 k-point): 19 s on 16 vCPUs (AMD EPYC).", "Together these used 1.7 vCPU-hours."]}}